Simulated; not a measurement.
{"formula": "CsAm(SO4)2", "space_group": "P-3", "property": "refractive index and optical absorption", "method": {"name": "r²SCAN by independent particles, moved to HSE06's gap, without excitons, local fields, phonons or spin–orbit coupling", "program": "dft", "known_error": "We have no test on magnets, and in our tests on 54 other crystals with direct gaps over 1.2 eV, it missed the refractive index measured below the gap by 3% on average."}, "notes": ["Spin–orbit coupling, which is left out, splits a partly filled f shell, and may change the gap and this spectrum markedly.", "The onsets share the error of HSE06's gap. We have no test on such magnets, and in our tests on four magnetic dioxides of actinides HSE06 missed the measured gap by 0.3 eV on average.", "The remaining notes are on the crystal's structure and ground state.", "Nearly all the compounds of Am from which the hull is built are copies of like elements' compounds, so a missing competing phase is likelier than usual.", "A partly filled 5f shell has several states in r²SCAN, and a calculation can end in one that is up to 0.1 eV per atom above the lowest, with another gap and another ranking of the magnetic orders. In our tests against measurement, r²SCAN bound trivalent americium too weakly, by about 0.8 eV for each Am atom, and tetravalent by 0.4. So it can make americium divalent where it really isn't.", "The ground state's moments on americium are the spins alone, without the orbital moments that spin–orbit coupling brings. In trivalent americium, the usual kind, the orbital moment cancels the spin, so americium may really have no moment.", "r²SCAN puts the filled 5f levels of americium too high and the empty ones too low, so the real gap may be much wider than r²SCAN's, as it was by 1.5 to 2 eV in our tests of three dioxides.", "With spin–orbit coupling a gap in r²SCAN is usually too narrow, so it needn't be nearer the real one than the gap without.", "r²SCAN can choose the wrong magnetic order, or give one to a crystal that really has none."], "caution": "Some of these results are doubtful; see the notes after them.", "values": {"refractive_index_at_long_wavelengths": 1.55, "electronic_permittivity": 2.4, "refractive_index_at_589_nm": 1.56, "refractive_index_at_589_nm_by_polarisation": {"across c": 1.56, "along c": 1.57}, "birefringence_at_long_wavelengths": 0.015, "birefringence_at_589_nm": 0.015, "abbe_number": 66, "onset_of_direct_absorption_at_1_per_μm_eV": 5.33, "onset_above_band_gap_eV": 1.82, "onset_of_direct_absorption_at_10_per_μm_eV": 5.42, "direct_absorption_at_589_nm_per_μm": 0, "efficiency_of_an_ideal_solar_cell_0.5_μm_thick_by_direct_absorption_percent": 0.1}, "structure": {"cell": {"a": 5.389, "c": 8.798}, "sites": [["Cs", "1a", 0, 0, 0], ["Am", "1b", 0, 0, 0.5], ["S", "2d", "1/3", "2/3", 0.2795], ["O", "2d", "1/3", "2/3", 0.1147], ["O", "6g", 0.1032, 0.3866, 0.3394]], "relaxed_in": "r²SCAN", "starting_structure": "a guess, made by putting other elements into another crystal's structure, with its cell estimated from like compounds, by learned potentials and a fit to DFT's volumes"}, "ground_state": {"method": "r²SCAN", "program": "dft", "energy_above_hull_meV_per_atom": 0, "magnetic_order": "antiferromagnetic"}, "notes_on_the_results": {"notes": ["Every transition is moved up by 2.72 eV, which makes the least direct gap 3.51 eV, as in HSE06. That is also its band gap.", "The transition across r²SCAN's least direct gap is forbidden or nearly so: its Kane energy 2|p|²/m is under 0.01 eV. No transition at that point up to 3.0 eV higher has a mean Kane energy of 1 eV.", "Direct absorption that is under 1 per μm, but can still matter in a thick piece, begins at the least direct gap of 3.51 eV.", "Some polarisation reaches 1 per μm at 3.57 eV, but from 4.15 to 5.31 eV none does, and only at 5.36 eV do they all. By axis, it is first reached at 4.09 eV across c and 5.36 eV along c. In between, the strongest absorption falls back to 0.00 per μm, at 4.66 eV.", "Up to 11 eV, the mean ε₂, smoothed by 0.1 eV, has peaks of 0.76 at 5.5 eV, 0.96 at 8.3 eV and 0.75 at 10.1 eV.", "The shift exceeds the gap that it corrects, so the strength of the absorption near the edge is uncertain. Where that absorption is strong, the index is uncertain too, even at long wavelengths. In a magnet one shift for all transitions is crude, and those within an ion's own shell, which colour many such crystals, are missing. With Am, spin–orbit coupling could lower the edge by anything from almost nothing to about 1.2 eV, and no value from this spectrum is corrected for that. If p, d or f levels of Am form a band edge, spin–orbit coupling mixes them, which can brighten a weak or forbidden transition, though not one that parity forbids, and can shrink the spread between polarisations. r²SCAN misplaces the f levels of Am, so the transitions from or to them are unreliable.", "The order of its spins splits polarisations that the given structure makes alike, so the spread of the onsets is unsure, and the birefringence may owe something to that order.", "A weaker band lies below the main absorption, and the onset at 1 per μm may be either's."]}, "run_times": {"this_property": ["HSE06 single point with band energies, 2 runs (24 atoms, 16 k-points, bands at 2 k-points, spin-polarised): 11 to 12 min each on 16 vCPUs (AMD EPYC).", "PBEsol+U single point, 2 runs (24 atoms, 8 k-points, spin-polarised): 26 s to 3.0 min each on 4 vCPUs (Intel Xeon).", "PBEsol+U search for the lowest filling of the orbitals (24 atoms, 8 k-points, spin-polarised, light settings): 5.4 min on 4 vCPUs (Intel Xeon).", "r²SCAN single point with independent-particle optics, 2 runs (24 atoms, 96 k-points, spin-polarised): 10 min (1 k-point for the optics, 57 empty bands) and 40 min (111 empty bands, k·p interpolation between the k-points) on 16 vCPUs.", "Together these used 20 vCPU-hours."]}}